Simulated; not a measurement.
{"formula": "K2TeCl6", "space_group": "P2_1/c", "property": "Seebeck coefficient against doping and temperature", "of": {"carriers": "holes"}, "method": {"name": "Boltzmann equation at a constant relaxation time, on HSE06's bands with spin–orbit coupling, as our own script fitted them to its levels and r²SCAN's", "program": "The DFT code and BoltzTraP2 26.3.1", "known_error": "In our only tests with gaps over 1 eV in r²SCAN, on three oxides and TiCoSb, whose gaps reach 2.2 eV, it fell short of all 14 measured coefficients, typically by a third. Our checks add no k-points between the lines that a note describes, so a value can occasionally be off by several times what they show, above all where many bands cross near an edge, as in a supercell."}, "notes": ["Each mass is that of one parabolic band with as many holes and the same conductivity or Seebeck coefficient.", "The values without an axis are for grains of all orientations side by side. In so low a symmetry the axes are the conductivity's principal ones, which are found anew at each doping and temperature.", "While one sign of carrier conducts, the coefficient depends on how the relaxation time changes with energy, and not on its length. The second set of values has scattering in proportion to the density of states, which in doped crystals missed measurements by more, nearly always falling short, and sometimes had the wrong sign.", "The highest power factor is sought among the dopings of 10¹⁷ to 10²¹ per cm³ that give the coefficient the carriers' own sign, and leave the Fermi level within 0.5 eV of the gap.", "Doping only moves the Fermi level in the static crystal's bands, which is crude at 10²¹ per cm³. Phonon drag and polarons are left out, and whether the crystal can be so doped or so heated isn't calculated.", "The remaining notes are on the crystal's structure and ground state.", "The gap of a halide in r²SCAN+rVV10 is typically 25 to 35% too narrow, by our tests.", "With spin–orbit coupling a gap in r²SCAN+rVV10 is usually too narrow, so it needn't be nearer the real one than the gap without."], "values": {"net_doping_per_cm3": [1e+18, 1e+19, 1e+20, 1e+21], "seebeck_coefficient_microvolt_per_K": {"300 K": [661, 463, 271, 113], "600 K": [744, 545, 348, 154], "900 K": [769, 570, 372, 170]}, "seebeck_coefficient_with_scattering_by_density_of_states_microvolt_per_K": {"300 K": [588, 390, 198, 61], "600 K": [702, 504, 309, 143], "900 K": [765, 566, 370, 187]}, "seebeck_coefficient_by_axis_microvolt_per_K": {"best conducting": {"300 K": [641, 443, 250, 89], "600 K": [721, 523, 326, 134], "900 K": [751, 553, 354, 155]}, "second": {"300 K": [700, 502, 310, 143], "600 K": [773, 575, 377, 177], "900 K": [788, 590, 391, 187]}, "third": {"300 K": [688, 491, 300, 134], "600 K": [762, 564, 366, 167], "900 K": [780, 582, 383, 179]}}, "conductivity_over_relaxation_time_1e18_per_ohm_m_s": {"300 K": [0.01, 0.1, 0.98, 8.1], "600 K": [0.0075, 0.075, 0.74, 6.5], "900 K": [0.0061, 0.061, 0.6, 5.4]}, "conductivity_over_relaxation_time_by_axis_1e18_per_ohm_m_s": {"best conducting": {"300 K": [0.019, 0.19, 1.8, 13], "600 K": [0.012, 0.12, 1.2, 9.3], "900 K": [0.0088, 0.088, 0.86, 7.4]}, "second": {"300 K": [0.0058, 0.058, 0.58, 6.2], "600 K": [0.0058, 0.058, 0.58, 5.7], "900 K": [0.0052, 0.052, 0.52, 5.0]}, "third": {"300 K": [0.0054, 0.054, 0.54, 5.4], "600 K": [0.0049, 0.049, 0.48, 4.6], "900 K": [0.0042, 0.042, 0.42, 3.9]}}, "fermi_level_below_the_valence_band_top_eV": {"300 K": [-0.13, -0.07, -0.01, 0.08], "600 K": [-0.33, -0.21, -0.09, 0.05], "900 K": [-0.55, -0.37, -0.19, 0.01]}, "conductivity_mass_in_electron_masses": {"300 K": [2.8, 2.8, 2.9, 3.5], "600 K": [3.7, 3.8, 3.8, 4.3], "900 K": [4.6, 4.6, 4.7, 5.2]}, "seebeck_mass_in_electron_masses": {"300 K": [3.7, 3.7, 3.7, 4.2], "600 K": [3.5, 3.5, 3.5, 3.2], "900 K": [2.8, 2.8, 2.8, 2.5]}, "highest_power_factor_over_relaxation_time_1e10_W_per_m_K2_s": {"300 K": 11, "600 K": 16, "900 K": 16}, "doping_at_that_power_factor_per_cm3": {"300 K": 6e+20, "600 K": 7e+20, "900 K": 8e+20}, "seebeck_coefficient_at_that_power_factor_microvolt_per_K": {"300 K": 141, "600 K": 183, "900 K": 195}, "gap_of_these_bands_eV": 3.22}, "structure": {"cell": {"a": 6.997, "b": 7.328, "c": 12.099, "beta": 124.46}, "sites": [["K", "4e", 0.2713, 0.0683, 0.7505], ["Te", "2a", 0, 0, 0], ["Cl", "4e", 0.1769, 0.0079, 0.2507], ["Cl", "4e", 0.229, 0.7095, 0.0335], ["Cl", "4e", 0.3353, 0.1957, 0.0387]], "relaxed_in": "r²SCAN+rVV10", "starting_structure": "a calculated one from the Materials Cloud three-dimensional crystals database, as copied in the data set Massive Atomic Diversity"}, "ground_state": {"method": "r²SCAN+rVV10", "program": "dft", "energy_above_hull_meV_per_atom": 0, "magnetic_order": "none"}, "notes_on_the_results": {"notes": ["The bands are r²SCAN's, corrected by a fit to HSE06's own levels at 35 k-points. Near the edges the fit misses a point that is left out of it by about 1 meV, on average.", "The bands have a gap of 3.22 eV, against a gap of 2.72 eV in r²SCAN with spin–orbit coupling.", "Within 0.3 eV of their top, the valence bands have maxima at Γ (one valley) and at the zone-boundary point k = (0.5, 0.5, 0) (one valley, 0.10 eV lower). Here k is in the reciprocal axes of the conventional cell. Valleys with a barrier of under 15 meV between them count as one. Where two bands cross, the interpolation can make the crossing look like a valley.", "The sums count the calculated bands' states within 1.2 eV of the band edges, with BoltzTraP2's limit on the Fermi function's argument (fd._FD_XMAX) set to 60. For the second set, our script finds the mean squared velocity at each energy in bins of 0.005 meV, on up to eight randomly shifted k-meshes.", "BoltzTraP2 interpolated the bands from 365 k-points that symmetry leaves distinct, and misses further points near the edges by about 1 meV. The crystal's lattice planes lie up to 10.0 Å apart, so each k-point near a band edge was put on a line of 12 across the zone, at right angles to those planes. As a check, the sums were repeated with lines of half as many, and with a Fourier series that is smoother from one line to the next, each time with other random shifts. That changes the given tables of Seebeck coefficients and conductivities by 3% or less, with a coefficient's size taken as at least 86 μV/K and at most 500."]}, "run_times": {"this_property": ["r²SCAN single point (18 atoms, 24 k-points): 9 s on 4 vCPUs (AMD EPYC).", "r²SCAN single point (18 atoms, 72 k-points): 10 s on 16 vCPUs (AMD EPYC).", "r²SCAN single point with band energies, 2 runs (18 atoms, 24 k-points): 9 s (bands at 21 k-points) and 15 s (bands at 54 k-points) on 16 vCPUs (AMD EPYC).", "r²SCAN single point with band energies (18 atoms, 24 k-points, bands at 10 k-points): 18 s on 4 vCPUs (AMD EPYC).", "r²SCAN+SOC single point with band energies, 5 runs (18 atoms, 24 k-points): from 15 s (bands at 5 k-points) to 2.1 min (bands at 78 k-points) on 16 vCPUs (Intel Xeon), summing to 4.8 min.", "Gaussian-process model of a hybrid's correction to the bands, 3 runs: 1 to 2 s each on 4 vCPUs (AMD EPYC), summing to 4 s.", "HSE06+SOC single point with band energies, 2 runs (18 atoms, 8 k-points, light settings): 2.1 min (bands at 12 k-points) and 2.3 min (bands at 18 k-points) on 32 vCPUs.", "r²SCAN+SOC single point with band energies, 3 runs (18 atoms, 24 k-points): from 78 s (bands at 73 k-points) to 80 s (bands at 74 k-points) on 16 vCPUs (Intel Xeon), summing to 4.0 min.", "BoltzTraP2, band interpolation and Boltzmann transport, 3 runs (18 atoms, 8 bands): from 8 s (197 irreducible k-points) to 12 s (365 irreducible k-points) on 4 vCPUs (AMD EPYC), summing to 31 s.", "BoltzTraP2, band interpolation and search for valleys (18 atoms, 8 bands, 150 irreducible k-points): 3 s on 4 vCPUs (AMD EPYC).", "Together these used 4.9 vCPU-hours."]}}